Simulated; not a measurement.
{"formula": "SrMgAl", "space_group": "Imma", "property": "optical response and colour of a metal", "method": {"name": "r²SCAN", "program": "dft", "known_error": "In our tests on 21 metals, its reflectance near 633 nm missed the measured one by 4 percentage points in the median, but by 19 to 28 in copper, TiN and AuAl₂, and in an earlier test by 38 in VN."}, "notes": ["The spectrum is that of independent particles, without local fields or spin–orbit coupling. The free electrons' damping isn't calculated, but taken as 0.1 eV. The transitions between bands are smeared by 0.1 eV, and their lifetimes, which would smooth peaks and dips, are left out.", "A reflectance is a flat surface's at normal incidence, and the colour is that of its mirror reflection in daylight. They and ε are means over polarisations. The film is free-standing and has that mean ε, and the sunlight is AM1.5G. The sphere is far smaller than the wavelength, and a value for a range is a mean over photon energy.", "The lowest plasmon is taken as the first energy at which ε₁ rises through zero with an ε₂ under 2, or under 5 if that zero is sharp. The strongest peak of energy loss can lie far higher. Over 8 eV ε₁ often grazes zero, so the plasmon can be many eV wide, and another zero could have counted. Its energy hasn't been tested against measurement."], "structure": {"cell": {"a": 6.167, "b": 6.121, "c": 8.571}, "sites": [["Sr", "4e", 0, 0.25, 0.6193], ["Mg", "4a", 0, 0, 0], ["Al", "4c", 0.25, 0.25, 0.25]], "relaxed_in": "r²SCAN", "starting_structure": "a calculated one from the Alexandria database"}, "values": {"unscreened_plasma_energy_of_free_electrons_eV": 4.66, "least_unscreened_plasma_energy_over_polarisations_eV": 3.99, "polarisation_of_plasmon_and_onset": "along a", "lowest_plasmon_eV": 10.94, "interband_onset_eV": null, "reflectance_percent": {"450 nm": 55, "550 nm": 62, "633 nm": 64, "650 nm": 64}, "permittivity_at_633_nm": {"ε1": -8.9, "ε2": 15}, "interband_ε2": {"0.5 eV": 63, "0.75 eV": 46, "1 eV": 31, "1.25 eV": 26, "1.5 eV": 17, "2 eV": 14, "3 eV": 7.8, "5 eV": 3.1}, "plasmonic_quality_−ε1/ε2_at_633_nm": 0.59, "colour_CIELAB": {"L*": 83, "a*": 1, "b*": 7, "C*": 7}, "sunlight_absorbed_by_an_opaque_piece_percent": 33, "daylight_through_a_10_nm_film_percent": 34, "width_of_hyperbolic_range_eV": 0.0, "absorption_of_a_small_sphere_in_water_um2_per_um3": {"400 to 700 nm": 26, "700 to 1350 nm": 4.7}, "mean_interband_ε2_from_800_to_2500_nm": 35}, "ground_state": {"method": "r²SCAN", "program": "dft", "energy_above_hull_meV_per_atom": 35, "magnetic_order": "none"}, "notes_on_the_results": {"notes": ["The free electrons' plasma energy is 4.66 eV (5.5 along a, 4.0 along b and 4.3 along c). The plasmon is given for light polarised along a, where the crystal conducts best. With the transitions between bands, the lowest plasmon lies at 10.94 eV, where that polarisation's ε₁ rises through zero and ε₂, with the free electrons' part, is 0.21.", "For light polarised along a, the ε₂ of the transitions between bands is already over 1 at 0.3 eV, the lowest energy that is looked at, so no onset is given. A clear window, in which it stays under 1 just above the plasmon, is looked for only where the plasmon lies under 5 eV.", "At 633 nm, depending on the polarisation, it reflects 64% along a, 63% along b and 66% along c, a contrast of 3 points.", "The absorption of a small sphere of it in water has no strong, clear peak between 0.5 and 5 eV, but rises to 169 μm² per μm³ by 5 eV. The sphere's plasmon needs ε₁ near −3.5 and a small ε₂."]}, "run_times": {"this_property": ["r²SCAN single point with independent-particle optics (6 atoms, 7×7×7 k-mesh, 81 bands, k·p interpolation between the k-points): 53 s on 4 vCPUs (AMD EPYC)."]}}